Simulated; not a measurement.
{"series": "adsorption of a growth species, as the crystal changes (reaction: GaCl(g) → GaCl*; face: (001)-2×2; cover: H)", "what_changes": "the crystal", "about": "These values are gathered from the members' own records, and the series may have further members that aren't given here. A pair of members is compared in the methods that have both. The methods disagree on it if two put it in opposite orders, each by more than any stated margin, and it's otherwise too close to tell if one is within that margin. Signs are counted likewise. A percentage is null where the mean size is within the margin. Agreement between methods doesn't show that they're right.", "quantities": [{"quantity": "the adsorption energy, in eV", "methods_and_checks": ["Plane-wave PAW DFT on slabs in VASP 6.6.1, with no zero-point terms. A learned potential proposed the structures, r²SCAN+rVV10 converged them, and any other method is a single point on those. This sort of step hasn't been checked against measurements. Where 17 of our saddles' energies from the gas were set against experiments, mostly for small molecules on silicon and metals, r²SCAN+rVV10 was off by 0.38 eV on average (70% of their mean size), and too low in 16. On the same structures the error was 0.30 eV (55%) in rev-vdW-DF2, 0.28 eV (51%) in RPBE. These checks, and any counts of repeated searches, are from calculations in our DFT code, another code. On our DFT code's structures for 81 cases, VASP's barriers and energies differed from that code's by a mean 0.016 eV in r²SCAN+rVV10 (1.4% of their mean size), by 0.009 eV or less in HSE06-D3(BJ) and RPBE (under 1%), and by 0.031 eV in rev-vdW-DF2 (3%). In the 38 quickest of 64 cases that were repeated whole, r²SCAN+rVV10's values differed by a median 0.013 eV (1%). But three of those searches ended with another path or site, and had values up to fourfold, or 1.5 eV, apart. RPBE has no dispersion term, so can put a state that dispersion binds, as it does a large adsorbed molecule, far too high. The methods' agreement is therefore also counted without it."], "members": [{"member": "GaP", "note": "Its own record lists a doubt. It opens a bond of the surface's as it binds.", "r²SCAN+rVV10": -1.64, "HSE06-D3(BJ)": -1.69, "rev-vdW-DF2": -1.22, "RPBE": -0.76}, {"member": "InP", "note": "Its own record lists a doubt. It opens a bond of the surface's as it binds.", "r²SCAN+rVV10": -1.78, "HSE06-D3(BJ)": -1.82, "rev-vdW-DF2": -1.33, "RPBE": -0.94}], "agreement": {"margin": 0.03, "all methods but RPBE": {"on_each_member's_sign": {"agree": 2, "disagree": 0}, "on_each_pair's_order": {"agree": 1, "disagree": 0}}, "all methods": {"on_each_member's_sign": {"agree": 2, "disagree": 0}, "on_each_pair's_order": {"agree": 1, "disagree": 0}}, "HSE06-D3(BJ) against r²SCAN+rVV10": {"on_each_member's_sign": {"agree": 2, "disagree": 0}, "on_each_pair's_order": {"agree": 1, "disagree": 0}, "mean_difference": -0.045, "mean_absolute_difference_as_percent_of_the_mean_size": 2.6, "mean_absolute_difference_in_changes_between_members_as_percent_of_their_mean_size": 7.1}, "rev-vdW-DF2 against r²SCAN+rVV10": {"on_each_member's_sign": {"agree": 2, "disagree": 0}, "on_each_pair's_order": {"agree": 1, "disagree": 0}, "mean_difference": 0.435, "mean_absolute_difference_as_percent_of_the_mean_size": 25.4, "mean_absolute_difference_in_changes_between_members_as_percent_of_their_mean_size": 21.4}, "RPBE against r²SCAN+rVV10": {"on_each_member's_sign": {"agree": 2, "disagree": 0}, "on_each_pair's_order": {"agree": 1, "disagree": 0}, "mean_difference": 0.86, "mean_absolute_difference_as_percent_of_the_mean_size": 50.3, "mean_absolute_difference_in_changes_between_members_as_percent_of_their_mean_size": 28.6}}}]}